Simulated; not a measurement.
{"formula": "NaCrP2Se6", "space_group": "C2", "property": "orbital make-up of the electronic states", "method": {"name": "r²SCAN+rVV10, with Löwdin's projections of the states", "program": "our DFT code", "known_error": "In our tests on 61 crystals, our DFT code and VASP agreed within 0.05 eV on a centre and 1 point on a share nine times in ten, but another choice of orbitals often changes a share by 10 to 60% of itself, and typically moves a centre by 0.1 eV, or by 0.3 for an early metal's d and 0.7 for a metal's p."}, "notes": ["Our DFT code projects the states on free atoms' orbitals, made orthogonal by Löwdin's method, and our own script averages over energy, so counts and shares are approximate.", "A shell's centre is the mean energy of the middle 80% of its filled states, over all its element's atoms, and its marks are the means around their 10% and 90% points. Its count includes its share of the bonds, so a formally empty shell has one too.", "Energies are from the valence-band top, and states are counted down to −17 eV. A shell may have gaps between its marks, so its centre is a mean and needn't be a level. Weight in a distant band can pull a mark far out, and the centre too.", "The shares of the highest filled and the lowest empty state are means over any states that are degenerate with them. Those within 0.3 eV can differ, since a flatter band nearby can outweigh that state.", "The rest of the states lies in shells that aren't named, such as most elements' outer s, or in no orbital, as between the atoms. Most metals' empty p shells aren't projected on, so their neighbours' counts and shares take in part of that weight.", "These states are calculated without spin–orbit coupling, which would split Se 4p.", "The remaining notes are on the crystal's structure and ground state.", "Without a U, the gap in r²SCAN+rVV10 of a compound with moments on an open d shell can be several times too narrow.", "r²SCAN+rVV10 can choose the wrong magnetic order, or give one to a crystal that really has none."], "caution": "The crystal's structure or ground state is in some doubt; see the notes after the results.", "values": {"filled_shells": {"Cr 3d": {"electrons_per_atom": 4.7, "centre_eV": -1.92, "lower_mark_eV": -4.1, "upper_mark_eV": -0.6}, "P 3p": {"electrons_per_atom": 3.0, "centre_eV": null, "lower_mark_eV": null, "upper_mark_eV": -2.5}, "Se 4p": {"electrons_per_atom": 4.5, "centre_eV": -2.45, "lower_mark_eV": -5.8, "upper_mark_eV": -0.7}}, "shares_within_0.3_eV_of_the_valence_band_top_percent": {"Se 4p": 73, "Cr 3d": 22, "P 3p": 2, "the rest": 3}, "shares_within_0.3_eV_of_the_conduction_band_bottom_percent": {"Cr 3d": 43, "Se 4p": 36, "P 3p": 12, "the rest": 9}, "shares_of_the_highest_filled_state_percent": {"Se 4p": 70, "Cr 3d": 25, "P 3p": 3, "the rest": 2}, "shares_of_the_lowest_empty_state_percent": {"Cr 3d": 40, "Se 4p": 38, "P 3p": 12, "the rest": 10}, "other_spins_edge_below_the_valence_band_top_eV": 0.41, "other_spins_edge_above_the_conduction_band_bottom_eV": 0.8, "top_and_bottom_have_opposite_spins": false}, "structure": {"cell": {"a": 6.388, "b": 11.076, "c": 7.057, "beta": 106.45}, "sites": [["Na", "2a", 0, 0, 0], ["Cr", "2a", 0, 0.6663, 0], ["P", "4c", 0.0509, 0.3336, 0.1622], ["Se", "4c", 0.2085, 0.51, 0.2537], ["Se", "4c", 0.222, 0.6798, 0.7498], ["Se", "4c", 0.248, 0.8099, 0.251]], "relaxed_in": "r²SCAN+rVV10", "starting_structure": "a calculated one, made by putting other elements into a structure from the Materials Project or the Crystallography Open Database and relaxing it with the learned potential PET-OMat"}, "ground_state": {"method": "r²SCAN+rVV10", "program": "our DFT code", "energy_above_hull_meV_per_atom": 0, "magnetic_order": "ferromagnetic", "kind_of_order_is_decided_in_this_method": false}, "notes_on_the_results": {"notes": ["Part of P 3p lies far down, among the s bands, which pull its lower mark down to −13.2 eV, and can pull its centre too, which comes out at −6.48 eV, so neither is given as a value.", "The remaining notes are on the crystal's structure and ground state.", "The magnetic order is undecided, since the lowest states are too close to rank with confidence.", "The gap depends on the order: in r²SCAN+rVV10 and on the same k-points, another state, with opposed spins and no net moment, has a gap that is 0.12 eV wider."]}, "run_times": {"this_property": ["Our DFT code, r²SCAN+rVV10 single point with density of states (10 atoms, 100 k-points, 968-point k-mesh for the density of states, spin-polarised): 2.7 min on 16 vCPUs (Intel Xeon)."]}}